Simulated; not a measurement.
{"formula": "Co7Ni3", "space_group": "Amm2", "property": "surface energy and work function", "of": {"face": "(1 0 0)", "terminations": ["Co3Ni2, with Co4Ni at 1.77 Å beneath it as cut", "Co4Ni, with Co3Ni2 at 1.77 Å beneath it as cut"]}, "method": {"name": "r²SCAN on a slab", "program": "dft", "known_error": "In our r²SCAN tests on four faces of Fe and Ni, work functions were 0.25 to 1.0 eV too low, and Fe's mean surface energy matched measurement; other magnets' are untested."}, "notes": ["The slab was started in the crystal's magnetic order, and no other was tried at the face.", "The surface stress is rough: in our test on one face of a metal, it went from 0.8 to 1.9 N/m with the mesh and the thickness.", "The moments are sizes, for each element's outermost atoms, however deep those lie. Each is within a sphere whose radius is about 0.4 of its atom's shortest bond, so a change in that bond at the face changes the value by that alone.", "The cut breaks 33.1 Co–Ni (2.44 to 2.50 Å), 29.8 Co–Co (2.45 to 2.50 Å) and 3.3 Ni–Ni (2.44 Å) bonds per nm², for the two new faces together.", "The slab's two sides differ, so its energy and stress are their means, and any pair of numbers is in the order of the terminations.", "The slab is bare and stoichiometric. A learned potential (PET-OMat) chose its cut and starting positions, from which r²SCAN relaxed it, with its middle held. A reconstruction may have been missed, and no other thickness was tried.", "The remaining notes are on the crystal's structure and ground state.", "r²SCAN puts the magnetic metals Cr, Fe and Co too low in energy beside many of their compounds, so one that has been made can seem unstable, most of all where that element is among its competing phases.", "r²SCAN can give a metal moments that are too large, or that the real one lacks, and can choose the wrong order."], "structure": {"cell": {"a": 3.536, "b": 3.542, "c": 17.067}, "sites": [["Co", "2a", 0, 0, 0], ["Co", "2a", 0, 0, 0.2009], ["Co", "2a", 0, 0, 0.4008], ["Co", "2a", 0, 0, 0.6006], ["Co", "2b", 0.5, 0, 0.0999], ["Co", "2b", 0.5, 0, 0.3013], ["Co", "2b", 0.5, 0, 0.7013], ["Ni", "2a", 0, 0, 0.8019], ["Ni", "2b", 0.5, 0, 0.4995], ["Ni", "2b", 0.5, 0, 0.9006]], "relaxed_in": "r²SCAN", "starting_structure": "a calculated one from the Alexandria database", "slab": {"atoms": 30, "thickness_A": 10.6, "surface_cell": {"a": 3.54, "b": 8.72, "gamma": 78.3}}}, "values": {"mean_surface_energy_J_per_m2": 2.55, "work_function_eV": [4.57, 4.52], "mean_tensile_surface_stress_averaged_over_directions_N_per_m": 1.6, "outer_atoms_move_out_from_slab_middle_A": [{"Co": -0.05, "Ni": -0.06}, {"Co": -0.04, "Ni": -0.05}], "moment_within_spheres_of_topmost_atoms_μB": [{"Co": 2.06, "Ni": 0.82}, {"Co": 2.08, "Ni": 0.82}], "their_moment_within_spheres_in_the_crystal_μB": [{"Co": 1.97, "Ni": 0.75}, {"Co": 1.99, "Ni": 0.74}]}, "ground_state": {"method": "r²SCAN", "program": "dft", "energy_above_hull_meV_per_atom": 22, "magnetic_order": "ferromagnetic"}, "run_times": {"this_property": ["The learned potential PET-OMat, first guess at the structure, which DFT may not use (10 atoms): 12 s on 4 vCPUs (Intel Xeon).", "The learned potential PET-OMat, screening and relaxations of candidate slabs, 3 runs (at most 96 atoms): from 26 s (1 face) to 2.5 min (14 faces) on 16 vCPUs (AMD EPYC), summing to 3.5 min.", "r²SCAN relaxation in a fixed cell, 3 runs (spin-polarised, cell with vacuum): from 1.9 min (20 atoms, 121 k-points, 5 steps) to 18 min (30 atoms, 55 k-points, 4 steps) on 16 vCPUs (Intel Xeon), summing to 27 min.", "r²SCAN single point, 6 runs (spin-polarised): from 1.9 min (10 atoms, 2,048 k-points) to 11 min (60 atoms, 66 k-points, cell with vacuum) on 16 vCPUs (Intel Xeon), summing to 27 min.", "Together these used 15 vCPU-hours.", "These runs were for 3 cuts of its faces together."]}}